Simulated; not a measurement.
{"material": "amorphous Sc₂Zr₂O₇ on monolayer WSe₂", "family": "amorphous insulators on monolayer channels", "design": {"channel": "WSe2", "host": "Sc", "guest": "Zr", "share": 0.5, "nitrogen": 0}, "what": "one periodic stack of amorphous Sc₂Zr₂O₇ and monolayer WSe₂, with two interfaces", "formula": "Sc22W12Zr22H8O81Se24", "method": "A stack is periodic, with one perfect trigonal prismatic sheet of 12 formula units between the two faces of a film of the insulator. The film was melted and quenched alone by the learned potential PET-MAD, with every mass set to 25 u, and four hydrogens on each face, which extra anions balance (two H₂O in an oxide). Restraints kept it within 21 Å, the anions apart, and each hydrogen on an anion near its face. That potential, with D3's dispersion, laid the sheet on the film and set the stack's height. Then r²SCAN+rVV10 relaxed its atoms for up to about eight steps at Γ, and r²SCAN at one other k-point lined up the sheet and the film's middle by the potentials at their atoms. The insulator's edges are medians over 6 cells of the glass alone, which PET-MAD quenched and r²SCAN relaxed. They are from PBE0 with 1/ε∞ of exact exchange, in one snapshot of PET-MAD's zero-point and 300 K vibrations. The sheet is cut from the 2H crystal, as r²SCAN+rVV10 relaxes that. Its edges are the free sheet's in HSE06, each moved as spin–orbit coupling moves r²SCAN's. The code is our DFT code, but for the crystal, the spin–orbit shifts and the glass's ε∞, which are VASP's.", "check_against_measurements": {"summary": "This method failed its check, against 20 barriers for holes by photoemission on MoS₂ and WS₂ of one or more layers. A change of insulator was 1.31 eV off (root mean square), where 0.5 was allowed and predicting no change gives 1.28. The values were 1.0 eV off, and the worst, one each of TiO₂ and ZnO, 2.5 eV. Three changes of channel on silica were 0.95 eV off, against 0.57. Six conduction edges by internal photoemission were from 0.4 eV too low to 1.4 eV too high. These figures are from before hydrogen was tethered to the anions in the melt. The channel's gap, which the barrier for electrons subtracts, is unchecked, as are the density, the permittivity and the bonds.", "properties": {}}, "caveats": ["The barriers rest on the dipoles of the film's faces, which the potential and the assumed amount of hydrogen set, and the standard errors leave that out. The potential feels no long-range field, and nothing keeps a film unpolarised. So a stack's barriers are for the film's middle, between faces whose own can differ by 2 eV. An insulator that is grown on a sheet may meet it quite differently, and its screening of the sheet's gap isn't included.", "A stack has a gap if r²SCAN gives it over 0.3 eV at its one k-point. The others are averaged in, and the mean is unsound if they are the majority.", "By our own rule, a cell is partly crystallised if its cations' strongest Bragg peak is over half a perfect crystal's. Glassy ones have 0.15 to 0.4 of it, and some lie between.", "The hybrid's gaps of these glasses can miss those of real films by about 2 eV either way. Silica's is 9.9 eV against a measured 8.9 (Afanas'ev and Stesmans, 2000).", "The quick quench leaves defects in some films, such as molecules of water, or silicon with under four anions."], "this_stack": {"electron_barrier_ev": 1.607, "hole_barrier_ev": 2.426, "r2scan_gap_at_one_k_point_ev": 2.295}, "mean_of_all_stacks": {"electron_barrier_ev": 1.65, "hole_barrier_ev": 2.384, "percent_with_a_gap": 100.0}, "partly_crystallised": false, "strongest_bragg_peak_of_the_cations": 0.297, "closest_pair_across_without_hydrogen": {"atoms": "Se–O", "angstrom": 2.96}, "hydrogens_on_no_anion": 0, "oxygens_with_two_or_more_hydrogens": 0, "quench_ps": 13.8, "structure_from_learned_potential": {"lattice_angstrom": [[11.424, 0.0, 0.0], [-5.712, 9.894, 0.0], [0.0, 0.0, 25.734]], "sites_fractional": [["W", 0.1644, 0.6809, 0.0677], ["Se", 0.8325, 0.3491, 0.0024], ["Se", 0.8312, 0.3477, 0.1321], ["W", 0.3309, 0.0139, 0.0673], ["Se", 0.9983, 0.6817, 0.0031], ["Se", 0.9982, 0.6809, 0.1325], ["W", 0.1643, 0.1808, 0.068], ["Se", 0.8318, 0.848, 0.0032], ["Se", 0.8313, 0.8485, 0.1325], ["W", 0.3306, 0.5153, 0.0678], ["Se", 0.9985, 0.1815, 0.0034], ["Se", 0.9976, 0.1816, 0.1323], ["W", 0.4981, 0.8485, 0.0673], ["Se", 0.1649, 0.5151, 0.0029], ["Se", 0.1641, 0.5147, 0.1326], ["W", 0.4993, 0.3492, 0.0676], ["Se", 0.1644, 0.0144, 0.0033], ["Se", 0.165, 0.0146, 0.1324], ["W", 0.6654, 0.6813, 0.0679], ["Se", 0.3311, 0.3488, 0.0042], ["Se", 0.3315, 0.3481, 0.1322], ["W", 0.8312, 0.0149, 0.0676], ["Se", 0.4985, 0.6813, 0.0032], ["Se", 0.4979, 0.6816, 0.1318], ["W", 0.666, 0.1824, 0.0667], ["Se", 0.3311, 0.8474, 0.0029], ["Se", 0.3318, 0.848, 0.1321], ["W", 0.8317, 0.5147, 0.0676], ["Se", 0.498, 0.1813, 0.003], ["Se", 0.4992, 0.1821, 0.131], ["W", 0.998, 0.8476, 0.068], ["Se", 0.6654, 0.5151, 0.0029], ["Se", 0.6651, 0.5146, 0.1325], ["W", 0.9982, 0.3488, 0.0676], ["Se", 0.6649, 0.0143, 0.0026], ["Se", 0.6649, 0.0166, 0.1311], ["O", 0.63, 0.0712, 0.2977], ["O", 0.3926, 0.9727, 0.3557], ["O", 0.1952, 0.5571, 0.6357], ["O", 0.5268, 0.3428, 0.7938], ["Sc", 0.995, 0.1765, 0.3345], ["O", 0.2902, 0.0903, 0.7861], ["O", 0.1696, 0.8404, 0.5475], ["O", 0.953, 0.5136, 0.6066], ["Sc", 0.6474, 0.016, 0.373], ["Sc", 0.9003, 0.423, 0.7479], ["Zr", 0.1424, 0.7147, 0.6149], ["O", 0.9417, 0.7491, 0.415], ["Sc", 0.7802, 0.4807, 0.651], ["Zr", 0.2136, 0.5027, 0.4831], ["O", 0.3134, 0.8174, 0.7881], ["O", 0.8184, 0.7045, 0.2918], ["O", 0.0026, 0.5682, 0.3008], ["O", 0.6131, 0.3899, 0.479], ["O", 0.8811, 0.2013, 0.5871], ["O", 0.8955, 0.5859, 0.7152], ["O", 0.8666, 0.4601, 0.448], ["O", 0.3613, 0.455, 0.6559], ["O", 0.6003, 0.4573, 0.6896], ["O", 0.892, 0.6448, 0.5119], ["O", 0.196, 0.3677, 0.3355], ["Zr", 0.3007, 0.3052, 0.3809], ["Zr", 0.4687, 0.4408, 0.5018], ["O", 0.3605, 0.1771, 0.4342], ["O", 0.0387, 0.4634, 0.5232], ["Zr", 0.6449, 0.1228, 0.6935], ["O", 0.6689, 0.1964, 0.3957], ["Sc", 0.3778, 0.8734, 0.5218], ["Zr", 0.4374, 0.1844, 0.8369], ["O", 0.0922, 0.437, 0.4214], ["O", 0.7709, 0.3236, 0.6872], ["O", 0.3532, 0.7747, 0.5897], ["Sc", 0.5616, 0.6105, 0.6936], ["O", 0.413, 0.6657, 0.4166], ["Sc", 0.2632, 0.0642, 0.4967], ["O", 0.1088, 0.1202, 0.3864], ["Zr", 0.9592, 0.6883, 0.3393], ["Zr", 0.3762, 0.5908, 0.5974], ["O", 0.8446, 0.091, 0.389], ["O", 0.9653, 0.0035, 0.6993], ["Sc", 0.791, 0.9566, 0.7379], ["Zr", 0.742, 0.8376, 0.286], ["Sc", 0.7839, 0.0728, 0.5266], ["O", 0.2485, 0.7022, 0.4775], ["Sc", 0.2191, 0.4223, 0.7106], ["O", 0.564, 0.6285, 0.2786], ["O", 0.5571, 0.1085, 0.8539], ["O", 0.0565, 0.9712, 0.4913], ["O", 0.3741, 0.0347, 0.243], ["O", 0.2547, 0.2663, 0.7319], ["Sc", 0.8398, 0.4403, 0.5303], ["O", 0.1024, 0.2785, 0.6461], ["O", 0.7727, 0.1386, 0.754], ["O", 0.0879, 0.8898, 0.7471], ["Sc", 0.9371, 0.0844, 0.6325], ["O", 0.7406, 0.7603, 0.721], ["O", 0.4704, 0.4713, 0.5754], ["O", 0.8514, 0.9459, 0.573], ["Zr", 0.6346, 0.5092, 0.307], ["O", 0.8139, 0.3327, 0.82], ["O", 0.9608, 0.7588, 0.6251], ["Zr", 0.7705, 0.5778, 0.444], ["O", 0.3521, 0.2374, 0.5392], ["O", 0.6448, 0.8845, 0.2319], ["O", 0.8412, 0.1081, 0.8834], ["Zr", 0.4896, 0.1416, 0.3006], ["O", 0.7417, 0.0108, 0.6652], ["Zr", 0.1057, 0.505, 0.3444], ["O", 0.6282, 0.8287, 0.3486], ["O", 0.6339, 0.9073, 0.8012], ["O", 0.113, 0.8863, 0.3207], ["O", 0.5785, 0.9032, 0.5376], ["O", 0.9491, 0.1872, 0.4783], ["O", 0.512, 0.9167, 0.4388], ["O", 0.4826, 0.1251, 0.7255], ["Zr", 0.5696, 0.7775, 0.4718], ["O", 0.4169, 0.62, 0.517], ["Sc", 0.5112, 0.2057, 0.5851], ["O", 0.1151, 0.6723, 0.3895], ["O", 0.5495, 0.7179, 0.6335], ["O", 0.3928, 0.2164, 0.6425], ["Zr", 0.4438, 0.2847, 0.7216], ["O", 0.3574, 0.2176, 0.8977], ["Sc", 0.1082, 0.0725, 0.7576], ["O", 0.5928, 0.3342, 0.2769], ["Zr", 0.9896, 0.8906, 0.5651], ["O", 0.0661, 0.4288, 0.7393], ["O", 0.7396, 0.2229, 0.4964], ["O", 0.7644, 0.9171, 0.4705], ["Sc", 0.0752, 0.7319, 0.4678], ["O", 0.7607, 0.5319, 0.3662], ["O", 0.2136, 0.4045, 0.5572], ["O", 0.9012, 0.018, 0.2893], ["O", 0.242, 0.9078, 0.4427], ["Sc", 0.5672, 0.1986, 0.4577], ["O", 0.943, 0.0377, 0.7984], ["Zr", 0.7179, 0.1082, 0.8292], ["Sc", 0.2423, 0.0176, 0.3785], ["O", 0.5655, 0.0819, 0.6197], ["Zr", 0.2748, 0.2778, 0.6066], ["O", 0.1123, 0.0712, 0.5978], ["O", 0.3499, 0.1846, 0.3339], ["O", 0.3052, 0.3897, 0.4536], ["O", 0.3036, 0.6689, 0.3305], ["O", 0.4847, 0.4703, 0.3604], ["Zr", 0.4555, 0.7871, 0.7652], ["Sc", 0.5602, 0.8965, 0.6207], ["O", 0.6858, 0.3759, 0.584], ["Sc", 0.9523, 0.0354, 0.4432], ["O", 0.4109, 0.6003, 0.7415], ["Zr", 0.3257, 0.7899, 0.3976], ["O", 0.2112, 0.8244, 0.6732], ["O", 0.4981, 0.897, 0.7021], ["Sc", 0.283, 0.9298, 0.7391], ["O", 0.9376, 0.3184, 0.3458], ["Sc", 0.9309, 0.7782, 0.7035], ["Sc", 0.4574, 0.635, 0.3417], ["Zr", 0.0412, 0.3884, 0.5967], ["O", 0.6234, 0.6236, 0.4658], ["Zr", 0.8789, 0.2892, 0.4278], ["O", 0.445, 0.0747, 0.5193], ["H", 0.627, 0.0122, 0.2692], ["H", 0.3743, 0.071, 0.2092], ["H", 0.1583, 0.9076, 0.2874], ["H", 0.5604, 0.811, 0.2196], ["H", 0.7808, 0.3748, 0.8435], ["H", 0.3416, 0.2752, 0.9201], ["H", 0.8887, 0.1529, 0.9146], ["H", 0.9279, 0.0519, 0.8344]]}, "structure_after_r2scan": {"lattice_angstrom": [[11.424, 0.0, 0.0], [-5.712, 9.894, 0.0], [0.0, 0.0, 25.734]], "sites_fractional": [["W", 0.163, 0.6995, 0.0718], ["Se", 0.8302, 0.3672, 0.0068], ["Se", 0.8296, 0.3664, 0.1371], ["W", 0.33, 0.0329, 0.0718], ["Se", 0.9961, 0.7001, 0.0072], ["Se", 0.9967, 0.6994, 0.1371], ["W", 0.1631, 0.1993, 0.0722], ["Se", 0.8297, 0.8664, 0.0074], ["Se", 0.8295, 0.866, 0.1375], ["W", 0.3282, 0.5322, 0.0717], ["Se", 0.996, 0.1993, 0.0077], ["Se", 0.9961, 0.1998, 0.1371], ["W", 0.4966, 0.8671, 0.0716], ["Se", 0.1623, 0.5328, 0.0068], ["Se", 0.1627, 0.5331, 0.137], ["W", 0.4966, 0.3668, 0.0718], ["Se", 0.1626, 0.0324, 0.0072], ["Se", 0.1634, 0.0331, 0.137], ["W", 0.6633, 0.6995, 0.0722], ["Se", 0.3291, 0.3661, 0.0073], ["Se", 0.3298, 0.3664, 0.1369], ["W", 0.8287, 0.0325, 0.0724], ["Se", 0.4965, 0.6994, 0.0071], ["Se", 0.4945, 0.6984, 0.1359], ["W", 0.6638, 0.2005, 0.0715], ["Se", 0.3296, 0.8665, 0.0067], ["Se", 0.3299, 0.8655, 0.1365], ["W", 0.8296, 0.5331, 0.0721], ["Se", 0.4969, 0.1998, 0.0069], ["Se", 0.4977, 0.2009, 0.1363], ["W", 0.9962, 0.8662, 0.0724], ["Se", 0.6633, 0.5334, 0.007], ["Se", 0.6629, 0.5327, 0.1372], ["W", 0.9962, 0.3669, 0.0721], ["Se", 0.6634, 0.0334, 0.0067], ["Se", 0.6624, 0.0347, 0.1365], ["O", 0.626, 0.0639, 0.2963], ["O", 0.3919, 0.9681, 0.3547], ["O", 0.1959, 0.5525, 0.6342], ["O", 0.5262, 0.3358, 0.7931], ["Sc", 0.9973, 0.1731, 0.3324], ["O", 0.2906, 0.0857, 0.7869], ["O", 0.1726, 0.835, 0.5458], ["O", 0.9518, 0.507, 0.6054], ["Sc", 0.6505, 0.0115, 0.3713], ["Sc", 0.9001, 0.4196, 0.7472], ["Zr", 0.1437, 0.7108, 0.6142], ["O", 0.9443, 0.7444, 0.4134], ["Sc", 0.778, 0.4723, 0.6502], ["Zr", 0.2135, 0.4957, 0.482], ["O", 0.3166, 0.8144, 0.788], ["O", 0.8205, 0.6994, 0.2894], ["O", 0.0047, 0.5638, 0.2987], ["O", 0.6151, 0.3851, 0.4771], ["O", 0.8833, 0.1962, 0.5853], ["O", 0.8958, 0.581, 0.713], ["O", 0.8715, 0.4603, 0.4467], ["O", 0.3618, 0.4502, 0.6543], ["O", 0.5994, 0.4502, 0.6887], ["O", 0.8941, 0.6425, 0.5109], ["O", 0.1965, 0.3628, 0.334], ["Zr", 0.3025, 0.3013, 0.3794], ["Zr", 0.471, 0.4368, 0.5007], ["O", 0.3603, 0.1714, 0.4332], ["O", 0.0393, 0.4586, 0.5219], ["Zr", 0.6446, 0.1152, 0.693], ["O", 0.6731, 0.1922, 0.3948], ["Sc", 0.3767, 0.8667, 0.5206], ["Zr", 0.4372, 0.1809, 0.8379], ["O", 0.0945, 0.4353, 0.4198], ["O", 0.7695, 0.317, 0.6874], ["O", 0.3556, 0.7704, 0.5886], ["Sc", 0.5602, 0.6036, 0.6923], ["O", 0.4199, 0.6654, 0.4144], ["Sc", 0.2637, 0.0592, 0.4959], ["O", 0.11, 0.1162, 0.3842], ["Zr", 0.961, 0.6836, 0.3374], ["Zr", 0.3767, 0.5856, 0.5958], ["O", 0.8483, 0.0889, 0.3874], ["O", 0.9659, 0.9978, 0.6984], ["Sc", 0.7902, 0.9502, 0.7368], ["Zr", 0.7455, 0.8336, 0.2831], ["Sc", 0.7851, 0.0714, 0.5245], ["O", 0.2496, 0.6959, 0.4753], ["Sc", 0.2196, 0.4178, 0.7093], ["O", 0.5665, 0.6253, 0.2764], ["O", 0.5561, 0.1026, 0.8527], ["O", 0.0581, 0.9688, 0.4898], ["O", 0.3589, 0.0259, 0.2429], ["O", 0.2555, 0.2607, 0.7305], ["Sc", 0.8406, 0.4357, 0.5295], ["O", 0.103, 0.2736, 0.6452], ["O", 0.7693, 0.1289, 0.7537], ["O", 0.0893, 0.8855, 0.7458], ["Sc", 0.9391, 0.0786, 0.631], ["O", 0.74, 0.7543, 0.719], ["O", 0.4733, 0.4687, 0.574], ["O", 0.8515, 0.9386, 0.5722], ["Zr", 0.6359, 0.5044, 0.3044], ["O", 0.8147, 0.3254, 0.8189], ["O", 0.9681, 0.7578, 0.6239], ["Zr", 0.772, 0.5741, 0.4424], ["O", 0.3547, 0.2335, 0.5381], ["O", 0.6414, 0.8831, 0.2325], ["O", 0.8454, 0.1022, 0.8815], ["Zr", 0.4856, 0.1339, 0.2979], ["O", 0.7441, 0.0069, 0.6638], ["Zr", 0.1085, 0.5018, 0.3424], ["O", 0.6356, 0.8256, 0.3468], ["O", 0.6343, 0.9, 0.8012], ["O", 0.1131, 0.8819, 0.3193], ["O", 0.5811, 0.9, 0.5362], ["O", 0.9519, 0.1855, 0.4766], ["O", 0.5153, 0.9137, 0.4366], ["O", 0.4796, 0.1167, 0.7235], ["Zr", 0.572, 0.7737, 0.4707], ["O", 0.4166, 0.6155, 0.5154], ["Sc", 0.5108, 0.1981, 0.5838], ["O", 0.1164, 0.668, 0.3872], ["O", 0.5492, 0.7119, 0.632], ["O", 0.3941, 0.2123, 0.6412], ["Zr", 0.4438, 0.2774, 0.7209], ["O", 0.3634, 0.2208, 0.9002], ["Sc", 0.1085, 0.067, 0.7569], ["O", 0.5898, 0.3268, 0.2753], ["Zr", 0.9888, 0.8838, 0.5628], ["O", 0.0646, 0.4231, 0.7366], ["O", 0.7415, 0.2206, 0.4949], ["O", 0.7664, 0.9152, 0.4687], ["Sc", 0.0752, 0.7224, 0.4657], ["O", 0.7608, 0.5294, 0.3645], ["O", 0.2137, 0.398, 0.5561], ["O", 0.9026, 0.0149, 0.2871], ["O", 0.2422, 0.9017, 0.4419], ["Sc", 0.5679, 0.1927, 0.4559], ["O", 0.9414, 0.0284, 0.7975], ["Zr", 0.7173, 0.1014, 0.8294], ["Sc", 0.2417, 0.0121, 0.3778], ["O", 0.5664, 0.0761, 0.619], ["Zr", 0.275, 0.2719, 0.6054], ["O", 0.1136, 0.0663, 0.5957], ["O", 0.3513, 0.1803, 0.3335], ["O", 0.3072, 0.3859, 0.4522], ["O", 0.3073, 0.6665, 0.3294], ["O", 0.4863, 0.4663, 0.3582], ["Zr", 0.4565, 0.7806, 0.7654], ["Sc", 0.5631, 0.8918, 0.6191], ["O", 0.6852, 0.3689, 0.5826], ["Sc", 0.9541, 0.0327, 0.4413], ["O", 0.4097, 0.5932, 0.7406], ["Zr", 0.328, 0.7861, 0.3961], ["O", 0.2162, 0.8188, 0.6727], ["O", 0.5044, 0.8914, 0.7024], ["Sc", 0.2838, 0.9247, 0.7389], ["O", 0.9393, 0.3157, 0.3445], ["Sc", 0.9322, 0.7746, 0.7019], ["Sc", 0.4621, 0.6332, 0.3398], ["Zr", 0.0422, 0.3837, 0.5958], ["O", 0.6252, 0.6199, 0.465], ["Zr", 0.8819, 0.2868, 0.4259], ["O", 0.4459, 0.0687, 0.5178], ["H", 0.6273, 0.0058, 0.2681], ["H", 0.3247, 0.0568, 0.215], ["H", 0.163, 0.9033, 0.2869], ["H", 0.5535, 0.8098, 0.2227], ["H", 0.794, 0.3719, 0.8454], ["H", 0.3369, 0.2838, 0.912], ["H", 0.8753, 0.1277, 0.9167], ["H", 0.9259, 0.0426, 0.8336]]}, "definitions": "The barrier for holes is the channel's valence edge less the insulator's, and that for electrons is the insulator's conduction edge less the channel's. By our own rule, the glass's valence edge passes over one filled level for every 20 anions, which in oxides usually puts it 0.2 to 0.7 eV under the highest, and with nitrogen can put it further. Its conduction edge passes over up to as many empty levels that are spread over fewer than ten atoms.", "run_times": ["r²SCAN and HSE06 on the channel in our DFT code, 2 runs (3 to 12 atoms): 24 to 45 s each on 16 vCPUs (AMD EPYC, Intel Xeon).", "melt, quench and vibrations of the glass with PET-MAD, 6 runs (99 atoms): 992 to 1,340 s each on 4 vCPUs (Intel Xeon).", "r²SCAN relaxation of the glass in our DFT code, 6 runs (99 atoms): 78 to 622 s each on 16 vCPUs (AMD EPYC, Intel Xeon).", "levels of the glass in our DFT code, once with HSE06 and twice with dielectric-dependent PBE0, 6 runs (99 atoms): 232 to 508 s each on 16 vCPUs (AMD EPYC, Intel Xeon).", "melt and quench of the film with PET-MAD, 16 runs (133 atoms): 1,274 to 2,651 s each on 4 vCPUs (AMD EPYC, Intel Xeon).", "relaxation of the sheet on the film with PET-MAD and D3, 16 runs (169 atoms): 392 to 756 s each on 4 vCPUs (AMD EPYC, Intel Xeon).", "r²SCAN+rVV10 relaxation of the stack in our DFT code, 16 runs (169 atoms): 79 to 287 s each on 16 vCPUs (AMD EPYC, Intel Xeon)."]}